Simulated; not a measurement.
{"formula": "SrZnSn", "space_group": "P6_3/mmc", "property": "plasma frequency and Fermi velocity", "method": {"name": "r²SCAN", "program": "The DFT code and BoltzTraP2 26.3.1", "known_error": "In our tests on 28 metals, its plasma frequencies missed the measured ones by 13% in the median and were mostly too high, most of all in the magnets Fe and FeSn, at 1.7 and 2.6 times the measured."}, "notes": ["BoltzTraP2 interpolated the bands from 264 irreducible k-points. The sums over the Fermi surface are at 300 K, without spin–orbit coupling. The plasma frequency is Drude's, unscreened. All electrons are taken to have one mean free path λ, which isn't calculated. Correlations that make electrons heavier are left out."], "caution": "Some of these results are doubtful; see the notes after them.", "structure": {"cell": {"a": 4.605, "c": 9.217}, "sites": [["Sr", "2a", 0, 0, 0], ["Zn", "2c", "1/3", "2/3", 0.25], ["Sn", "2d", "1/3", "2/3", 0.75]], "relaxed_in": "r²SCAN", "starting_structure": "a calculated one from the Materials Project"}, "values": {"plasma_frequency_eV": 1.24, "rms_fermi_velocity_1e5_m_per_s": 3.34, "resistivity_times_mean_free_path_1e-16_ohm_m2": 144, "lowest_plasma_frequency_eV": 0.83, "highest_plasma_frequency_eV": 1.4, "resistivity_times_mean_free_path_along_best_axis_1e-16_ohm_m2": 127, "resistivity_times_mean_free_path_along_worst_axis_1e-16_ohm_m2": 201}, "ground_state": {"method": "r²SCAN", "program": "dft", "energy_above_hull_meV_per_atom": 0, "magnetic_order": "none"}, "notes_on_the_results": {"notes": ["The plasma frequency is 1.40 eV in the ab plane and 0.83 along c, with a root mean square of 1.24.", "The resistivity times λ is 127 × 10⁻¹⁶ Ω m² in the ab plane and 201 along c, with a harmonic mean of 144.", "In this method it has few carriers, whose number rests on a slight overlap of the bands, so these figures are only rough.", "The remaining notes are on the crystal's structure and ground state.", "Learned potentials relaxed some other structures of this formula and put them higher, and DFT didn't calculate them, so one may still be lower."]}, "run_times": {"this_property": ["r²SCAN single point with band energies, 2 runs (6 atoms, 405 k-points): 11 s (bands at 42 k-points) and 12 s (bands at 96 k-points) on 4 vCPUs (AMD EPYC).", "r²SCAN single point with band energies, 3 runs (6 atoms, 405 k-points): from 8 s (bands at 320 k-points) to 12 s (bands at 264 k-points) on 16 vCPUs, summing to 32 s.", "BoltzTraP2, band interpolation and Boltzmann transport, 3 runs (6 atoms, 6 bands): from 3 s (96 irreducible k-points) to 4 s (264 irreducible k-points) on 4 vCPUs (AMD EPYC), summing to 11 s.", "Together these used 11 vCPU-minutes."]}}